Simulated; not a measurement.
{"formula": "ZrTiW4", "space_group": "F-43m", "property": "relaxed structure and formation energy", "method": {"name": "r²SCAN", "program": "our DFT code", "known_error": "On alloys and other crystals with few anions or none in our tests, it missed measured formation enthalpies by 0.05 eV per atom and volumes by 1.5% on average. Its competing phases and elements may have used any of our builds. Put on one zero, their energies agreed within 0.13 meV per atom in nine of ten, but about one magnetic run in fifty ended in another state."}, "notes": ["A learned potential took the relaxation's first steps, and DFT finished it. No distortion of lower symmetry was looked for, except any that an order of spins or orbitals brings, so the crystal may be unstable against one.", "The values with spin–orbit coupling rest on a further run, with no atom moved. All the others leave it out. In our tests on six compounds, our DFT code and VASP differed by 0.01 eV per atom on average in the coupling's effect on the formation energy.", "The hull is built from a list of measured and predicted phases of these elements, in the same method. Most of those were relaxed by a learned potential and then loosely by DFT, which in a few left the potential's cell as it was.", "In our tests the cohesive energies of 22 transition metals missed by 0.4 eV per atom on average, and a compound carries its elements' errors in proportion.", "The states at the Fermi level are averaged over about 0.1 eV.", "The formation energy is relative to ω-Zr (lower in r²SCAN than its usual form), ω-Ti (lower in r²SCAN than its usual form) and bcc W.", "Our list of phases has no other structure of this formula, so none was compared.", "The relaxed crystal is itself among the listed phases, one from the Materials Project."], "structure": {"cell": {"a": 7.54}, "sites": [["Zr", "4a", 0, 0, 0], ["Ti", "4c", 0.25, 0.25, 0.25], ["W", "16e", 0.6249, 0.6249, 0.6249]], "relaxed_in": "r²SCAN", "before_relaxation": {"source": "a calculated one from the Materials Project", "space_group": "F-43m", "cell": {"a": 7.583}, "sites": [["Zr", "4a", 0, 0, 0], ["Ti", "4c", 0.25, 0.25, 0.25], ["W", "16e", 0.6249, 0.6249, 0.6249]]}}, "values": {"formation_energy_eV_per_atom": -0.038, "energy_above_hull_meV_per_atom": 65, "cohesive_energy_eV_per_atom": 7.08, "band_gap_eV": 0.0, "states_at_fermi_level_per_eV_per_atom": 0.38, "unenhanced_sommerfeld_coefficient_mJ_per_K2_per_mol_of_atoms": 0.89, "density_g_per_cm3": 13.55, "volume_Å3_per_atom": 17.86, "magnetic_order": "none", "formation_energy_with_spin_orbit_eV_per_atom": -0.021, "band_gap_with_spin_orbit_eV": 0.0, "states_at_fermi_level_with_spin_orbit_per_eV_per_atom": 0.41, "dimensions_of_bonding": 3, "is_polar": false, "nearest_neighbours_Å": {"W–W": 2.66, "Ti–W": 3.13, "Zr–W": 3.13}, "neighbours": {"Zr": "12 W at 3.13 Å and 4 Ti at 3.26 Å", "Ti": "12 W at 3.13 Å and 4 Zr at 3.26 Å", "W": "6 W (3 at 2.66 and 3 at 2.67 Å), 3 Ti at 3.13 Å and 3 Zr at 3.13 Å [icosahedron]"}, "lowest_mixture_of_other_formulas": [{"formula": "ZrW2", "space_group": "Fd-3m", "share_of_atoms": 0.5, "formation_energy_eV_per_atom": -0.135, "structure_is_from": "the Materials Project"}, {"formula": "TiW4", "space_group": "R-3m", "share_of_atoms": 0.417, "formation_energy_eV_per_atom": -0.085, "structure_is_from": "our own calculations"}, {"formula": "Ti", "share_of_atoms": 0.083}], "energy_above_that_mixture_meV_per_atom": 65}, "notes_on_the_results": {"notes": ["No lower state came from starting with parallel or opposed spins."]}, "run_times": {"relaxation_and_ground_state": ["The learned potential PET-MAD, first guess at the structure, which DFT may not use (6 atoms): 10 s on 4 vCPUs (AMD EPYC).", "Our DFT code, r²SCAN single point, 10 runs: from 4 s (6 atoms, 432 k-points, light settings) to 61 s (12 atoms, 216 k-points, spin-polarised, light settings) on 4 vCPUs, summing to 2.2 min.", "Our DFT code, r²SCAN relaxation (6 atoms, 7×7×7 k-mesh, 3 steps): 12 s on 4 vCPUs (Intel Xeon Platinum 8259CL).", "Our DFT code, r²SCAN single point with band energies (6 atoms, 432 k-points, bands at 83 k-points): 5 s on 4 vCPUs (AMD EPYC 9R05).", "Our DFT code, r²SCAN single point with density of states (6 atoms, 6×6×6 k-mesh, 12×12×12 k-mesh for the density of states): 7 s on 4 vCPUs (Intel Xeon 6975P-C).", "Our DFT code, r²SCAN+SOC single point with density of states (6 atoms, 6×6×6 k-mesh, 12×12×12 k-mesh for the density of states): 25 s on 4 vCPUs (Intel Xeon 6975P-C).", "Together these used 13 vCPU-minutes."]}}